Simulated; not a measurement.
{"material": "ZrO2 with Ca on 6.25% of the cation sites and compensating vacancies on 3.12% of the O sites, stress-free", "series": ["Fluorite oxides with 2 Ca on cation sites and 2 anion vacancies, in a cell of 32 formula units, stress-free: the host changes", "ZrO2 with 2 X on cation sites and 2 anion vacancies, in a cell of 32 formula units, stress-free: the element X changes", "ZrO2 with n Ca on cation sites and n anion vacancies, in a cell of 32 formula units, stress-free: the number n changes"], "method": "Plane-wave PAW DFT in our DFT code, with static nuclei, in a neutral periodic cell of 32 formula units, Zr30Ca2O62. Structures were searched with the learned potential PET-MAD, which also proposed the steps, and relaxed on r²SCAN+rVV10's forces at the k-point (¼, ¼, ¼). Values in r²SCAN, PBEsol and LDA are each relaxed again in that functional, on its own lattice, and HSE06's are single points on the r²SCAN+rVV10 structures. Energies, gaps and charges are taken on four k-points that include Γ, after a search for lower electronic states, which also tries spin in the main method, and in the others if the gap is narrow. A gap is between the last filled and the first empty level there, a defect's included. The smooth cutoff is centred at 570 eV, or 510 eV in HSE06. The cell's edges are free and its angles held. The polar phase's long axis is a, its polar and spacer layers alternate along b, and its polar axis is c. Space groups are those of the pure oxides. The starting state was tested for a plateau by relaxing its atoms further, towards 0.001 eV/Å, and then its cell if they moved, and any fall of over 0.5 meV per formula unit was kept. The reversed states and any minimum on a route weren't tested so. The cations are in one fixed quasi-random arrangement. Coordinations are Hoppe's effective ones, with their weighted bond lengths. The dopants' and vacancies' sites aren't searched again in the reversed state, so it can differ in energy. Uniform reversal is a climbing elastic band on which the rows of anions along c are held in step, as is the ions' net shift along a and b. The atoms are otherwise free. A barrier is its top over the starting state. That top wasn't tested for a second unstable direction, so a lower way may lie beside it. The polarisation is half the charge that a reversal moves along c, by Berry phases. Those phases, and the images' and the reversed state's energies, are at (¼, ¼, ¼). The steepest slope is the field along c at which the band's own path would run downhill throughout. Nothing is relaxed in a field, so it only estimates the intrinsic coercive field. Real films switch by nuclei and moving walls, at lower fields. The free path holds no atoms, and its barrier depends on the cell's size. It was searched with PET-MAD, on which its way between the saddles rests. The other methods have only the saddle that is highest in the main one.", "known_errors": ["The checks against measurements give mean differences, for r²SCAN+rVV10 unless another method is named. Our marks were set beforehand. A value's is in brackets, and changes between compositions or stresses have to be within 50% of their size, with 80% going the right way.", "The polarisation by the tetragonal route, against spontaneous ones inferred from Y-doped HfO2 films: 12% off on 3 values (mark 20%). This met our marks.", "That polarisation, against √3 times the remanent one of (111) HfO2 films with Ce, Y or Zr: 2.1 times as large on 5 values (mark 20%); the changes are 46% off; 2 of 2 go the right way. This missed our marks. A remanent value counts only the part of a film that is polar and switches.", "The steepest slope of a uniform reversal's energy against its polarisation, on the route where it's least, against the coercive fields along c of (111) HfO2 films with Ce, Y or Zr: 7.7 times as large on 5 values (mark 50%). This missed our marks. Films switch by nuclei and moving walls.", "Barriers have no measured values. Other dopants weren't checked, nor the effects of vacancies or strain.", "VASP's r²SCAN+rVV10 differs by 4% on 22 barriers (of 74 meV per formula unit on average).", "In undoped crystals, on 24 barriers (of 106 meV per formula unit on average), the differences from the RPA are 5% for r²SCAN+rVV10, 7% for r²SCAN, 5% for PBEsol, 9% for LDA and 12% for HSE06.", "The free path is searched twice, the second time harder, and the lower sound one is kept. ", "Our DFT code warns that the Berry phases' mesh is coarse, but 2×2×4 k-points changed 15 polarisations by 0.3% at most.", "Another quasi-random arrangement of the dopants changed 48 uniform barriers by 11% on average, and 37 meV per formula unit at most."], "doubts": ["Some of these results are doubtful; see the notes after them."], "starting_state": {"r²SCAN+rVV10": {"a_b_c_A": [5.221, 5.091, 5.134], "volume_per_cation_site_A3": 34.11, "by_element": {"Ca": {"coordination": 6.9, "bond_A": 2.373, "bader_charge_e": 1.6}, "Zr": {"coordination": 6.6, "bond_A": 2.143, "bader_charge_e": 2.69}, "O": {"coordination": 3.4, "bond_A": 2.15, "bader_charge_e": -1.35}}, "mean_anion_shifts_from_fluorite_A": {"tetragonal_along_a": 0.251, "polar_along_c": 0.177, "antipolar_along_c": 0.163}}, "gap_eV": {"r²SCAN+rVV10": 4.22, "HSE06": 5.34}}, "uniform_reversal": {"by the tetragonal structure": {"motion": "The threefold oxygens go back through their fluorite sites, and the same layers end polar.", "no_band_to_a_reversed_state": "In r²SCAN+rVV10 the reversed state relaxed to a structure nearer to the tetragonal phase. It ended 0.29 Å rms from the pure tetragonal phase, with 2 atoms over 0.7 Å from its sites, and 18% of the way to the antipolar phase.", "r²SCAN+rVV10": {"tetragonal_minimum": "a distorted one, in which only 58% of the Hf and Zr that could have eight bonds keep them", "anions'_mean_travel_against_the_cations_A": 0.152, "effective_charge_of_an_anion_over_that_travel_e": -2.03, "images": {"charge_switched_uC_per_cm2": [0.0, 3.9, 10.1, 13.9, 18.8, 24.4, 28.1], "energy_meV_per_formula_unit": [0.0, 1.9, 4.4, 3.4, -1.4, -9.1, -12.3], "largest_force_left_eV_per_A": 0.04}}, "top": {"r²SCAN+rVV10": {"a_b_c_A": [5.191, 5.102, 5.13], "volume_per_cation_site_A3": 33.96, "by_element": {"Ca": {"coordination": 7.2, "bond_A": 2.37, "bader_charge_e": 1.6}, "Zr": {"coordination": 6.5, "bond_A": 2.144, "bader_charge_e": 2.69}, "O": {"coordination": 3.4, "bond_A": 2.152, "bader_charge_e": -1.35}}, "mean_anion_shifts_from_fluorite_A": {"tetragonal_along_a": 0.217, "polar_along_c": 0.116, "antipolar_along_c": 0.096}}, "gap_eV": {"r²SCAN+rVV10": 4.32, "HSE06": 5.44}}}, "with the layers changing roles": {"motion": "The spacer layers turn polar as the polar ones turn into spacers. Halfway is the Pbcn structure, or the tetragonal one where the antipolar shift vanishes.", "barrier_meV_per_formula_unit": {"r²SCAN+rVV10": 30.3, "r²SCAN": 29.3, "PBEsol": 29.7, "HSE06": 31.4}, "polarisation_uC_per_cm2": {"r²SCAN+rVV10": 38.7, "r²SCAN": 37.8, "PBEsol": 39.5}, "steepest_slope_as_a_field_there_and_back_MV_per_cm": {"r²SCAN+rVV10": [9.9, 5.5], "r²SCAN": [9.1, 5.5], "PBEsol": [8.6, 5.2]}, "reversed_state's_energy_meV_per_formula_unit": {"r²SCAN+rVV10": 15.6, "r²SCAN": 13.7, "PBEsol": 15.9}, "antipolar_shift_near_halfway_A": {"r²SCAN+rVV10": 0.03, "r²SCAN": 0.03, "PBEsol": 0.03}, "r²SCAN+rVV10": {"anions'_mean_travel_against_the_cations_A": 0.417, "effective_charge_of_an_anion_over_that_travel_e": -2.04, "images": {"charge_switched_uC_per_cm2": [0.0, 8.6, 17.0, 23.5, 30.0, 33.4, 35.4, 39.6, 48.6, 58.4, 64.5, 70.8, 77.3], "energy_meV_per_formula_unit": [0.0, 2.8, 5.4, 7.0, 9.6, 16.0, 19.4, 19.6, 25.2, 30.3, 27.3, 20.3, 15.6], "largest_force_left_eV_per_A": 0.04}}, "top": {"r²SCAN+rVV10": {"a_b_c_A": [5.229, 5.106, 5.116], "volume_per_cation_site_A3": 34.14, "by_element": {"Ca": {"coordination": 6.6, "bond_A": 2.327, "bader_charge_e": 1.59}, "Zr": {"coordination": 6.3, "bond_A": 2.136, "bader_charge_e": 2.69}, "O": {"coordination": 3.3, "bond_A": 2.144, "bader_charge_e": -1.35}}, "mean_anion_shifts_from_fluorite_A": {"tetragonal_along_a": 0.272, "polar_along_c": -0.126, "antipolar_along_c": 0.118}}, "gap_eV": {"r²SCAN+rVV10": 4.05, "HSE06": 5.17}}}, "across the cation planes": {"motion": "The threefold oxygens go on through a plane of cations, by the Pbcm structure. That moves charge the opposite way to the other two routes.", "barrier_meV_per_formula_unit": {"r²SCAN+rVV10": 153.1, "r²SCAN": 160.8, "PBEsol": 152.9, "HSE06": 180.5}, "polarisation_uC_per_cm2": {"r²SCAN+rVV10": 77.1, "r²SCAN": 76.8, "PBEsol": 76.7}, "steepest_slope_as_a_field_there_and_back_MV_per_cm": {"r²SCAN+rVV10": [14.3, 19.2], "r²SCAN": [15.6, 19.6], "PBEsol": [15.1, 19.4]}, "reversed_state's_energy_meV_per_formula_unit": {"r²SCAN+rVV10": 9.4, "r²SCAN": 8.0, "PBEsol": 8.0}, "r²SCAN+rVV10": {"anions'_mean_travel_against_the_cations_A": 0.862, "effective_charge_of_an_anion_over_that_travel_e": -1.97, "images": {"charge_switched_uC_per_cm2": [0.0, 8.3, 14.6, 21.7, 31.9, 45.8, 62.1, 80.4, 100.7, 117.6, 129.2, 138.5, 146.2, 154.2], "energy_meV_per_formula_unit": [0.0, 4.9, 15.1, 29.6, 56.1, 98.2, 137.7, 152.9, 134.9, 96.2, 51.0, 22.9, 12.2, 9.4], "largest_force_left_eV_per_A": 0.07}}, "top": {"r²SCAN+rVV10": {"a_b_c_A": [5.297, 5.023, 5.049], "volume_per_cation_site_A3": 33.58, "by_element": {"Ca": {"coordination": 5.8, "bond_A": 2.325, "bader_charge_e": 1.59}, "Zr": {"coordination": 6.1, "bond_A": 2.124, "bader_charge_e": 2.67}, "O": {"coordination": 3.1, "bond_A": 2.119, "bader_charge_e": -1.34}}, "mean_anion_shifts_from_fluorite_A": {"tetragonal_along_a": 0.354, "polar_along_c": 0.616, "antipolar_along_c": 0.615}}, "gap_eV": {"r²SCAN+rVV10": 3.67, "HSE06": 4.71}}}}, "easiest_uniform_route": {"r²SCAN+rVV10": "with the layers changing roles", "r²SCAN": "with the layers changing roles", "PBEsol": "with the layers changing roles", "HSE06": "with the layers changing roles"}, "lowest_free_path_found": {"search": "PET-MAD relaxed 8 paths, towards 2 reversed states. The one that was kept, by its r²SCAN+rVV10 top, began as the route with the layers changing roles, taken as a moving front. It has 4 high summits in PET-MAD, of which r²SCAN+rVV10 refined 1.", "barrier_meV_per_formula_unit": {"r²SCAN+rVV10": 20.8, "r²SCAN": 19.6, "PBEsol": 20.6, "HSE06": 20.7}, "r²SCAN+rVV10": {"barrier_eV_per_cell": 0.67, "barrier_over_the_lowest_uniform_one": 0.69, "rows_of_oxygen_at_the_top": {"under a fifth of the way": 1, "on their way": 6, "over four fifths of the way": 9}}, "top": {"r²SCAN+rVV10": {"a_b_c_A": [5.24, 5.098, 5.122], "volume_per_cation_site_A3": 34.21, "by_element": {"Ca": {"coordination": 6.4, "bond_A": 2.331, "bader_charge_e": 1.59}, "Zr": {"coordination": 6.4, "bond_A": 2.137, "bader_charge_e": 2.69}, "O": {"coordination": 3.3, "bond_A": 2.144, "bader_charge_e": -1.35}}, "mean_anion_shifts_from_fluorite_A": {"tetragonal_along_a": 0.29, "polar_along_c": -0.154, "antipolar_along_c": 0.151}}, "gap_eV": {"r²SCAN+rVV10": 4.06, "HSE06": 5.17}}}, "changes": {"from": "ZrO2, stress-free", "the barrier to uniform reversal with the layers changing roles, in meV per formula unit": "Not compared, as the two cases' bands pass by different structures halfway.", "the barrier to uniform reversal across the cation planes, in meV per formula unit": {"r²SCAN+rVV10": 24.0, "r²SCAN": 18.4, "PBEsol": 18.1, "HSE06": 16.7, "methods_agree_on_the_sign": "yes among these, but the polar phase isn't kept in LDA"}, "the barrier on the lowest free path found, in meV per formula unit": {"r²SCAN+rVV10": -21.4, "r²SCAN": -21.2, "PBEsol": -21.0, "HSE06": -20.2, "methods_agree_on_the_sign": "yes among these, but the polar phase isn't kept in LDA", "note": "The two paths lead to different reversed states, by different routes, which the methods can rank differently. The two paths differ in kind, as only one has its rows in step at its top."}, "the polarisation that reverses across the cation planes, in μC/cm²": {"r²SCAN+rVV10": 10.6, "r²SCAN": 9.0, "PBEsol": 10.5, "methods_agree_on_the_sign": "yes among these, but the polar phase isn't kept in LDA"}}, "r²SCAN+rVV10_structure_at_the_top_with_the_layers_changing_roles": {"cell_A": [[10.457, 0.0, 0.0], [0.0, 10.211, 0.0], [0.0, 0.0, 10.232]], "fractional_positions": {"Ca": "0.0085 0.9950 0.0157; 0.2457 0.5009 0.2626", "Zr": "0.0120 0.9977 0.5233; 0.0034 0.2640 0.2827; 0.9946 0.2585 0.7759; 0.0130 0.4884 0.0269; 0.0114 0.4944 0.5201; 0.9904 0.7495 0.2686; 0.0133 0.7323 0.7526; 0.2363 0.9913 0.2702; 0.2397 0.9977 0.7720; 0.2619 0.2475 0.0214; 0.2610 0.2544 0.5144; 0.2438 0.4943 0.7730; 0.2572 0.7589 0.0262; 0.2599 0.7569 0.5188; 0.5199 0.9973 0.0177; 0.5037 0.9983 0.5193; 0.4926 0.2538 0.2703; 0.4918 0.2620 0.7632; 0.5043 0.4950 0.0245; 0.5010 0.4997 0.5133; 0.4859 0.7520 0.2739; 0.4908 0.7525 0.7646; 0.7402 0.9872 0.2762; 0.7458 0.0178 0.7601; 0.7445 0.2594 0.0081; 0.7604 0.2601 0.5163; 0.7447 0.4981 0.2705; 0.7449 0.5118 0.7671; 0.7447 0.7443 0.0252; 0.7603 0.7608 0.5283", "O": "0.1606 0.1138 0.1230; 0.0816 0.1018 0.3644; 0.1716 0.1028 0.6060; 0.0976 0.1105 0.8512; 0.1098 0.3601 0.1434; 0.1326 0.3584 0.4024; 0.1078 0.3679 0.6490; 0.1480 0.3581 0.8969; 0.1481 0.6156 0.1013; 0.0830 0.6162 0.3792; 0.1543 0.6205 0.6290; 0.0798 0.5841 0.8590; 0.1152 0.8586 0.1551; 0.1422 0.8674 0.3998; 0.1111 0.8691 0.6426; 0.1364 0.8548 0.8883; 0.4284 0.1377 0.1159; 0.3359 0.1422 0.3633; 0.4173 0.1460 0.6161; 0.3454 0.1426 0.8665; 0.3694 0.3762 0.1254; 0.3982 0.3792 0.3894; 0.3541 0.3871 0.6320; 0.3979 0.3965 0.8759; 0.4081 0.6424 0.1185; 0.3501 0.6465 0.3828; 0.4096 0.6383 0.6247; 0.3314 0.6497 0.8642; 0.3605 0.8868 0.1455; 0.3909 0.8891 0.3941; 0.3600 0.8846 0.6436; 0.4055 0.8877 0.8936; 0.6937 0.1016 0.1190; 0.5878 0.1011 0.3651; 0.6591 0.1242 0.6198; 0.6009 0.1333 0.8768; 0.6121 0.3632 0.1442; 0.6454 0.3621 0.3950; 0.6078 0.3820 0.6472; 0.6435 0.3873 0.8950; 0.6541 0.6036 0.1241; 0.5878 0.5993 0.3635; 0.6551 0.6262 0.6286; 0.5958 0.6316 0.8835; 0.6060 0.8626 0.1418; 0.6397 0.8564 0.3942; 0.6107 0.8802 0.6454; 0.6773 0.8898 0.8982; 0.8650 0.3403 0.1445; 0.8402 0.1422 0.3660; 0.9089 0.1349 0.6332; 0.8542 0.1283 0.8937; 0.8924 0.3921 0.3907; 0.8561 0.3845 0.6413; 0.8882 0.3887 0.8906; 0.8967 0.6111 0.1360; 0.8282 0.6461 0.3747; 0.9036 0.6316 0.6203; 0.8468 0.6706 0.8685; 0.8564 0.8719 0.1382; 0.8919 0.8851 0.3978; 0.8653 0.8804 0.6650"}}, "notes_on_the_results": {"doubts": ["The cell that is listed as the polar phase is strongly distorted, and lies 42% of the way to the tetragonal phase. The other energies count from it.", "In LDA, the polar phase relaxed to a structure nearer to the cubic phase. It ended 0.26 Å rms from the pure cubic phase, with 1 atom over 0.7 Å from its sites, and 15% of the way to the polar phase.", "On the route with the layers changing roles, in r²SCAN+rVV10, r²SCAN and PBEsol, an atom ends on another site than its own, as when it fills a vacancy. That hop is part of the route's energies and of the charge that it moves."]}, "run_times": ["tighter r²SCAN+rVV10 relaxations of the phases in our DFT code, 12 runs (94 atoms): 45 to 172 s each on 8 vCPUs (AMD EPYC, Intel Xeon).", "one route's r²SCAN+rVV10 relaxations and elastic bands in our DFT code, with starts and steps from PET-MAD, 3 runs (94 atoms): 940 to 1,285 s each on 4 vCPUs (AMD EPYC).", "a search for paths with PET-MAD, and its r²SCAN+rVV10 saddles in our DFT code (94 atoms): 1,034 s on 8 vCPUs (AMD EPYC).", "a search for paths with PET-MAD, and its r²SCAN+rVV10 saddles in our DFT code (94 atoms): 817 s on 16 vCPUs (AMD EPYC).", "r²SCAN+rVV10 single points in our DFT code, with a search for lower electronic states and Bader charges (94 atoms): 899 s on 8 vCPUs (AMD EPYC).", "the phases, bands and saddle relaxed again in r²SCAN, in our DFT code, with steps from PET-MAD (94 atoms): 1,565 s on 4 vCPUs (AMD EPYC).", "tighter r²SCAN relaxations of the phases in our DFT code (94 atoms): 1,035 s on 8 vCPUs (Intel Xeon).", "r²SCAN single points in our DFT code, with a search for lower electronic states (94 atoms): 330 s on 8 vCPUs (AMD EPYC).", "the phases, bands and saddle relaxed again in PBEsol, in our DFT code, with steps from PET-MAD (94 atoms): 909 s on 4 vCPUs (AMD EPYC).", "tighter PBEsol relaxations of the phases in our DFT code (94 atoms): 144 s on 8 vCPUs (AMD EPYC).", "PBEsol single points in our DFT code, with a search for lower electronic states (94 atoms): 93 s on 8 vCPUs (AMD EPYC).", "the phases, bands and saddle relaxed again in LDA, in our DFT code, with steps from PET-MAD (94 atoms): 425 s on 4 vCPUs (AMD EPYC).", "tighter LDA relaxations of the phases in our DFT code (94 atoms): 579 s on 8 vCPUs (Intel Xeon).", "LDA single points in our DFT code, with a search for lower electronic states (94 atoms): 32 s on 8 vCPUs (AMD EPYC).", "HSE06 single points in our DFT code, with a search for lower electronic states (94 atoms): 57 s on one H200.", "r²SCAN+rVV10 single points in our DFT code, with a search for lower electronic states and Berry phases (94 atoms): 1,107 s on 8 vCPUs (AMD EPYC).", "r²SCAN single points in our DFT code, with a search for lower electronic states and Berry phases (94 atoms): 763 s on 8 vCPUs (AMD EPYC).", "PBEsol single points in our DFT code, with a search for lower electronic states and Berry phases (94 atoms): 187 s on 8 vCPUs (AMD EPYC).", "r²SCAN+rVV10 single points in our DFT code, with a search for lower electronic states, 2 runs (94 atoms): 112 s each on 8 vCPUs (AMD EPYC)."]}